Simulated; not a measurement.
{"formula": "SrGaGe", "space_group": "P-6m2", "property": "plasma frequency and Fermi velocity", "method": {"name": "r²SCAN", "program": "The DFT code and BoltzTraP2 26.3.1", "known_error": "In our tests on 28 metals, its plasma frequencies missed the measured ones by 13% in the median and were mostly too high, most of all in the magnets Fe and FeSn, at 1.7 and 2.6 times the measured."}, "notes": ["BoltzTraP2 interpolated the bands from 240 irreducible k-points. The sums over the Fermi surface are at 300 K, without spin–orbit coupling. The plasma frequency is Drude's, unscreened. All electrons are taken to have one mean free path λ, which isn't calculated. Correlations that make electrons heavier are left out."], "caution": "The crystal's structure or ground state is in some doubt; see the notes after the results.", "values": {"plasma_frequency_eV": 4.51, "rms_fermi_velocity_1e5_m_per_s": 7.53, "resistivity_times_mean_free_path_1e-16_ohm_m2": 18.7, "lowest_plasma_frequency_eV": 3.15, "highest_plasma_frequency_eV": 5.06, "resistivity_times_mean_free_path_along_best_axis_1e-16_ohm_m2": 15.2, "resistivity_times_mean_free_path_along_worst_axis_1e-16_ohm_m2": 34.5}, "structure": {"cell": {"a": 4.265, "c": 4.714}, "sites": [["Sr", "1a", 0, 0, 0], ["Ga", "1d", "1/3", "2/3", 0.5], ["Ge", "1f", "2/3", "1/3", 0.5]], "relaxed_in": "r²SCAN", "starting_structure": "a calculated one from the Alexandria database"}, "ground_state": {"method": "r²SCAN", "program": "dft", "energy_above_hull_meV_per_atom": 20, "magnetic_order": "none"}, "notes_on_the_results": {"notes": ["The plasma frequency is 5.06 eV in the ab plane and 3.15 along c, with a root mean square of 4.51. On their own k-mesh, these sums have 0.34 states per eV and atom at the Fermi level.", "The resistivity times λ is 15.2 × 10⁻¹⁶ Ω m² in the ab plane and 34.5 along c, with a harmonic mean of 18.7.", "The remaining notes are on the crystal's structure and ground state.", "The crystal lies 20 meV per atom above another structure of this formula, one from the Materials Project in space group P6_3/mmc."]}, "run_times": {"this_property": ["r²SCAN single point with band energies, 3 runs (3 atoms, 9×9×9 k-mesh): from 6 s (bands at 240 k-points) to 15 s (bands at 96 k-points) on 4 vCPUs (Intel Xeon), summing to 35 s.", "BoltzTraP2, band interpolation and Boltzmann transport, 2 runs (3 atoms, 2 bands): 7 s (96 irreducible k-points) and 8 s (240 irreducible k-points) on 4 vCPUs (AMD EPYC).", "Together these used 3.3 vCPU-minutes."]}}